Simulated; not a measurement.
{"formula": "Y2TaPt4Ga3", "space_group": "P-4m2", "property": "orbital make-up of the electronic states", "method": {"name": "r²SCAN, with Löwdin's projections of the states", "program": "our DFT code", "known_error": "In our tests on 61 crystals, our DFT code and VASP agreed within 0.05 eV on a centre and 1 point on a share nine times in ten, but another choice of orbitals often changes a share by 10 to 60% of itself, and typically moves a centre by 0.1 eV, or by 0.3 for an early metal's d and 0.7 for a metal's p."}, "notes": ["Our DFT code projects the states on free atoms' orbitals, made orthogonal by Löwdin's method, and our own script averages over energy, so counts and shares are approximate.", "A shell's centre is the mean energy of the middle 80% of its filled states, over all its element's atoms, and its marks are the means around their 10% and 90% points. Its count includes its share of the bonds, so a formally empty shell has one too.", "Energies are from the Fermi level, and states are counted down to −12 eV, or −17 for Y 4d, Ta 5d, Ga 4s and Ga 4p. A shell may have gaps between its marks, so its centre is a mean and needn't be a level. Weight in a distant band can pull a mark far out, and the centre too.", "Densities of states are of both spins, and are converged to about 5%, except beside narrow peaks and in dips. Those at the Fermi level are averaged over about 0.1 eV, so beside a steep edge they take in its tail.", "The rest of the states lies in shells that aren't named, such as most elements' outer s, or in no orbital, as between the atoms. Most metals' empty p shells aren't projected on, so their neighbours' counts and shares take in part of that weight.", "The d shell of Y is wide enough to take in part of the neighbours' states, so its weight in the filled states and at the Fermi level can be too high.", "These states are calculated without spin–orbit coupling, which would split Pt 5d and Ta 5d."], "caution": "The crystal's structure or ground state is in some doubt; see the notes after the results.", "structure": {"cell": {"a": 4.11, "c": 11.037}, "sites": [["Y", "2g", 0, 0.5, 0.2593], ["Ta", "1a", 0, 0, 0], ["Pt", "1c", 0.5, 0.5, 0.5], ["Pt", "1d", 0, 0, 0.5], ["Pt", "2g", 0, 0.5, 0.8569], ["Ga", "1b", 0.5, 0.5, 0], ["Ga", "2g", 0, 0.5, 0.634]], "relaxed_in": "r²SCAN", "starting_structure": "a calculated one from the Alexandria database"}, "values": {"filled_shells": {"Y 4d": {"electrons_per_atom": 1.9, "centre_eV": -2.61, "lower_mark_eV": -6.8, "upper_mark_eV": -0.2}, "Ta 5d": {"electrons_per_atom": 3.9, "centre_eV": -2.81, "lower_mark_eV": -5.8, "upper_mark_eV": -0.2}, "Pt 5d": {"electrons_per_atom": 8.9, "centre_eV": -4.06, "lower_mark_eV": -5.6, "upper_mark_eV": -2.3}, "Ga 4s": {"electrons_per_atom": 1.2, "centre_eV": -7.29, "lower_mark_eV": -9.3, "upper_mark_eV": -2.0}, "Ga 4p": {"electrons_per_atom": 2.4, "centre_eV": -3.5, "lower_mark_eV": -6.3, "upper_mark_eV": -0.6}}, "states_at_the_fermi_level_per_eV_per_atom": 0.68, "mean_states_per_eV_per_atom_in_ranges_from_the_fermi_level": {"−1.5 to 0 eV": 0.51, "−0.3 to 0 eV": 0.62, "0 to 0.3 eV": 0.66, "0 to 1.5 eV": 0.5}, "shares_at_the_fermi_level_percent": {"Y 4d": 27, "Ta 5d": 26, "Ga 4p": 19, "Pt 5d": 16, "Ga 4s": 2, "the rest": 10}, "states_at_the_fermi_level_per_eV_per_atom_of_its_element": {"Y 4d": 0.92, "Ta 5d": 1.77, "Pt 5d": 0.27, "Ga 4s": 0.046, "Ga 4p": 0.42}}, "ground_state": {"method": "r²SCAN", "program": "our DFT code", "energy_above_hull_meV_per_atom": 81, "magnetic_order": "ferromagnetic", "kind_of_order_is_decided_in_this_method": false}, "notes_on_the_results": {"notes": ["Within 1.5 eV of the Fermi level the density of states, per eV and atom and averaged over about 0.1 eV, is highest (0.69) at +0.15 eV. Within 1.5 eV of the Fermi level it is lowest (0.38) at +1.10 eV.", "The remaining notes are on the crystal's structure and ground state.", "The magnetic order is undecided, since a rougher run with opposed spins, which are slight within the atomic spheres, ended near or below parallel spins and wasn't followed up. DFT often gives a metal weak moments that the real one lacks, so this one's may not be real.", "The moments vanish in a run with spin–orbit coupling, so the magnetic order that is given may exist only without it."]}, "run_times": {"this_property": ["Our DFT code, r²SCAN single point with density of states, 2 runs (10 atoms, 1,536-point k-mesh for the density of states, spin-polarised): 76 s (324 k-points) and 93 s (845 k-points) on 16 vCPUs (AMD EPYC)."]}}